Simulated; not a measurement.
{"material": "a (110) superlattice of perovskite SrTiO₃ and SrZrO₃, with 3 and 1 planes of cations in turn, stress-free", "wanted": "its permittivity, soft modes and gap, as a capacitor's dielectric", "series": ["a (110) superlattice of perovskite SrTiO₃ and another oxide, with 3 and 1 planes of cations in turn, stress-free: that oxide changes", "a (110) superlattice of perovskite SrTiO₃ and SrZrO₃, stress-free: the number of planes of each changes", "a (hkl) superlattice of perovskite SrTiO₃ and SrZrO₃, with 3 and 1 planes of cations in turn, stress-free: the layers' plane changes"], "method": "Plane-wave PAW DFT in VASP 6.6.1 (a patched build, r10), at 0 K and without spin, in a neutral periodic cell, Sr₁₆Ti₁₂Zr₄O₄₈. It has a cutoff of 600 eV, mostly the GW potentials, a correction for Pulay stress, and 4 k-points, moved a quarter of a step off Γ. The learned potential PET-MAD searched for distortions from 34 shaken starts, and PBEsol relaxed its lowest 3 minima and went on from the lowest. Each functional relaxed the atoms and the lattice itself, and went on downhill wherever a vibration at Γ was unstable, alone or with a strain, whose stiffness was taken from the learned potential. So only distortions with this cell's period were tried. Force constants are by central differences: along all 237 directions in PBEsol, and along the soft and polar ones (36 in r²SCAN+rVV10 and 38 in the LDA) in the others, with PBEsol's between the rest. Optical permittivities and Born charges are by perturbation theory, which VASP doesn't have for meta-GGAs. So each permittivity that is labelled r²SCAN+rVV10 has that functional's structure and forces, but PBEsol's optical part and Born charges on that structure. For fields of 1 MV/cm, the atoms are relaxed at fixed strain under the field's forces on their zero-field Born charges, with the symmetry that the field leaves. Gaps are on a finer mesh through Γ. A hybrid's is for the r²SCAN+rVV10 structure, as PBEsol's gap there plus the hybrid's change from it on a coarse mesh. The dielectric-dependent hybrid is PBE0 with its share of exact exchange set to 1 over PBEsol's mean optical permittivity there.", "definitions": "Permittivities are relative and at fixed strain, for one domain with classical ions at 0 K, and have no part from moving walls, hopping defects or carriers. a, b and c are the conventional axes of the ideal perovskite structure, as this cell deforms them. Where it shears them, values along a, b and c are along the three perpendicular directions that lie nearest to them. A mean is a third of the trace. A numerical range is for every force constant being 0.1 eV/Å² stiffer or softer, and a permittivity is given as over a value where a direction that carries a dipole is too flat to resolve. The permittivity between two fields is the change in electric displacement over the change in field, each applied to the relaxed cell. An axis's soft mode is the lowest transverse vibration that gives at least a tenth of the ions' permittivity along it, or else the one that gives most. Where several give about a tenth, a slight change in the forces can change which that is. A negative frequency is an imaginary one. A polar distortion is one that allows a polarisation which the ions on their ideal sites wouldn't, and may be only a dopant's off-centring. Shifts are from the nearest ideal sites, less the anions' mean shift. Their polarisation has no part from the electrons, and includes that of the atoms that move around a dopant or vacancy, which isn't ferroelectricity. Space groups hold within 0.012 Å, and coordinations are Hoppe's effective ones. A cell's framework is the bonds of the cations on Ti's sites, up to 1.3 times each one's mean length. The cell counts as its phase while it keeps most of the ideal framework's bonds, gains few others, and keeps roughly its shape, so it may be tilted, distorted, or rebuilt around a dopant.", "known_errors": ["Against measurements, where the first method is judged by marks that were set beforehand. In these checks alone, a cell with any polar distortion counts as having a 1/ε of 0, since none of the measured crystals is ferroelectric.", "1/ε of titanates and KTaO₃ at room temperature, in r²SCAN+rVV10, PBEsol and the LDA: 5 values are off by a mean 46%, 61% and 32%, or with signs −43%, −61% and −12% (mark 20%). That misses. Scored again afterwards, with each polar cell's own permittivity: 5 values are off by a mean 36%, 42% and 32%, or with signs −33%, −41% and −12%.", "1/ε of rutile, titanates and BaZrO₃ under 50 K, in r²SCAN+rVV10, PBEsol and the LDA: 6 values are off by a mean 32%, 49% and 31%, or with signs −27%, −49% and −2.7% (mark 20%). That misses.", "1/ε between undoped oxides or their axes, in r²SCAN+rVV10, PBEsol and the LDA: 20 changes are off by 23%, 24% and 26% of their mean size (mark 50%); the sign is right in 20, 20 and 20 of 20 (mark 80%). That passes. Scored again afterwards, with each polar cell's own permittivity: 20 changes are off by 24%, 26% and 26% of their mean size; the sign is right in 20, 19 and 20 of 20.", "Whether a crystal, alloy or strained film is ferroelectric when cold, in r²SCAN+rVV10, PBEsol and the LDA: it's right in 17, 15 and 17 of 19 (mark 80%). That passes.", "SrTiO₃'s permittivity between ±1 MV/cm at room temperature, from a fit that is probably extrapolated, and which of two directions in rutile a field lowers more, in r²SCAN+rVV10, PBEsol and the LDA: 1 value is off by 39%, 54% and 17%, or with signs 39%, 54% and 17% (mark 30%); the sign is right in 1, 1 and 1 of 1 (mark 100%). That misses.", "Undoped oxides' soft modes at room temperature, in r²SCAN+rVV10, PBEsol and the LDA: 11 values are off by a mean 17%, 27% and 15%, or with signs −14%, −27% and −9% (mark 15%). That misses.", "Undoped oxides' lattice constants at room temperature, in r²SCAN+rVV10, PBEsol and the LDA: 12 values are off by a mean 0.2%, 0.3% and 1.2%, or with signs −0.2%, −0.3% and −1.2% (mark 0.5%). That passes.", "Undoped oxides' optical permittivity, which for the first method is PBEsol's on its structure, in r²SCAN+rVV10, PBEsol and the LDA: 7 values are off by a mean 15%, 16% and 15%, or with signs 15%, 16% and 15% (mark 10%). That misses.", "Undoped oxides' gaps, mostly optical ones, in HSE06, the dielectric-dependent hybrid, r²SCAN+rVV10, PBEsol and the LDA: 18 values are off by a mean 8%, 6%, 29%, 42% and 40%, or with signs −2.6%, 3.0%, −29%, −42% and −40% (mark 10%); 11 changes are off by 38%, 20%, 38%, 48% and 43% of their mean size (mark 50%); the sign is right in 10, 11, 10, 9 and 10 of 11 (mark 80%). That passes.", "No superlattice has a check against measurements.", "Undoped SrTiO₃ is slightly ferroelectric here in r²SCAN+rVV10 and PBEsol, but not in the LDA, so a change that undoes this can raise its permittivity. The real crystal isn't polar even when cold, because of its ions' quantum motion, which is left out here.", "A ferroelectric cell's permittivity is that of one frozen domain. So a dopant or strain that makes it more polar can lower it here, and yet raise it at room temperature, by bringing the Curie point nearer. No such permittivity has a check against measurements.", "A finer k-mesh moved a soft mode's force constant by up to 0.1 eV/Å² in rutile, anatase and SrTiO₃, which is about 3% of a permittivity of 100, and 30% of one of 1,000. Equivalent axes can differ by as much. Four cases were repeated whole on finer meshes, which moved their gaps by under 1%.", "In the first 63 repeats in Quantum ESPRESSO, with other potentials, PBEsol's 1/ε differed by a median 3%. Soft crystals differed more: KTaO₃'s permittivity was about 330 here and 2,500 there, and BaO's 109 and 75.", "The learned potential slightly favours polar forms. Of the first 135 cells that were searched again from another seed, two ended lower, by 1 and 4 meV per formula unit. "], "doubts": ["Some of these results are doubtful; see the notes after them."], "static_permittivity_normal_to_the_layers": {"r²SCAN+rVV10": 87.1, "PBEsol": 98.0, "LDA": 82.4}, "static_permittivity_along_a_b_c": {"r²SCAN+rVV10": [117, 99.9, 38.3], "PBEsol": [141, 111, 39.1], "LDA": [110, 87.7, 53.1]}, "mean_static_permittivity": {"r²SCAN+rVV10": 84.9, "PBEsol": 97.0, "LDA": 83.7}, "principal_static_permittivities": {"r²SCAN+rVV10": [38.3, 85.4, 131], "PBEsol": [39.1, 94.0, 158], "LDA": [53.1, 78.8, 119]}, "optical_permittivity_along_a_b_c": {"PBEsol on the r²SCAN+rVV10 structure": [5.68, 5.73, 5.31], "PBEsol": [5.66, 5.73, 5.28], "LDA": [5.73, 5.8, 5.48]}, "normal to the layers": {"static_permittivity's_numerical_range": {"r²SCAN+rVV10": [83.8, 90.9], "PBEsol": [93.6, 103], "LDA": [79.3, 85.8]}, "permittivity_between_fields_of_±1_MV_per_cm": {"r²SCAN+rVV10": 85.7, "PBEsol": 97.7, "LDA": 81.0}, "polarisation_gained_in_each_field_uC_per_cm2": {"r²SCAN+rVV10": [7.5, 7.5], "PBEsol": [8.56, 8.56], "LDA": [7.08, 7.08]}, "energy_stored_in_each_field_J_per_cm3": {"r²SCAN+rVV10": [3.73, 3.73], "PBEsol": [4.27, 4.27], "LDA": [3.51, 3.51]}}, "soft_mode_along_a_b_c_per_cm": {"r²SCAN+rVV10": [129, 129, 140], "PBEsol": [45, 45, 132], "LDA": [87, 131, 138]}, "its_share_of_the_ions'_permittivity": {"r²SCAN+rVV10": [0.34, 0.17, 0.21], "PBEsol": [0.1, 0.13, 0.19], "LDA": [0.13, 0.15, 0.2]}, "the_cell's_lowest_and_highest_optical_vibration_per_cm": {"PBEsol": [37, 834]}, "gap_eV": {"r²SCAN+rVV10": 2.71, "PBEsol": 2.31, "LDA": 2.33, "HSE06": 3.84, "dielectric-dependent hybrid": 3.93}, "dielectric-dependent_hybrid's_share_of_exact_exchange": 0.179, "space_group": {"r²SCAN+rVV10": "P2_1, with a polar distortion", "PBEsol": "P2_1, with a polar distortion", "LDA": "P2_1, with a polar distortion"}, "a_b_c_A": {"r²SCAN+rVV10": [3.926, 3.968, 3.979], "PBEsol": [3.916, 3.962, 3.974], "LDA": [3.881, 3.937, 3.914]}, "angles_deg": {"r²SCAN+rVV10": [90.0, 90.0, 89.9], "PBEsol": [90.0, 90.0, 89.9], "LDA": [90.0, 90.0, 89.9]}, "volume_per_formula_unit_A3": {"r²SCAN+rVV10": 61.99, "PBEsol": 61.66, "LDA": 59.81}, "mean_polar_shift_of_Ti_along_a_b_c_A": {"r²SCAN+rVV10": [0.0, 0.0, -0.133], "PBEsol": [0.0, 0.0, -0.14], "LDA": [0.0, 0.0, -0.105]}, "polarisation_of_the_ions'_shifts_by_formal_charges_uC_per_cm2": {"r²SCAN+rVV10": 15.4, "PBEsol": 16.6, "LDA": 12.5}, "mean_angle_at_the_anions_that_join_octahedra_deg": {"r²SCAN+rVV10": 166.9, "PBEsol": 165.8, "LDA": 165.6}, "what_explains_them_in_r²SCAN+rVV10": {"by_element": {"Sr": {"mean_bond_A": 2.729, "shortest_bond_A": 2.538, "coordination": 10.4, "largest_shift_A": 0.15, "mean_PBEsol_born_charge_along_a_b_c_e": [2.48, 2.6, 2.53]}, "Ti": {"mean_bond_A": 1.948, "shortest_bond_A": 1.829, "coordination": 5.6, "largest_shift_A": 0.19, "mean_PBEsol_born_charge_along_a_b_c_e": [6.68, 6.72, 5.94]}, "Zr": {"mean_bond_A": 2.062, "shortest_bond_A": 2.027, "coordination": 6.0, "largest_shift_A": 0.03, "mean_PBEsol_born_charge_along_a_b_c_e": [6.75, 6.72, 5.99]}, "O": {"largest_shift_A": 0.43, "mean_PBEsol_born_charge_along_a_b_c_e": [-3.06, -3.1, -2.83]}}, "framework's_bonds": {"ideal": 96, "lost": 0, "new": 0}, "valence_edge": {"over_the_mean_potential_at_the_oxygen_cores_eV": 122.07, "elements'_shares": {"O": 0.98}}, "conduction_edge": {"over_the_mean_potential_at_the_oxygen_cores_eV": 124.78, "elements'_shares": {"Ti": 0.87, "Zr": 0.06}}}, "changes": {"from": "perovskite SrTiO₃, stress-free", "1000 over the mean static permittivity": {"r²SCAN+rVV10": 10.3, "PBEsol": 7.2, "LDA": 10.5, "methods_agree_on_the_sign": "yes"}, "the gap, in eV": {"r²SCAN+rVV10": 0.33, "PBEsol": 0.19, "LDA": 0.35, "HSE06": 0.35, "dielectric-dependent hybrid": 0.51, "methods_agree_on_the_sign": "yes"}}, "r²SCAN+rVV10_structure": {"cell_A": [[0.0, 0.0, 7.958], [7.86, 7.944, 0.0], [-7.844, 7.928, 0.0]], "fractional_positions": {"Sr": "0.9938 0.0107 0.5017; 0.4947 0.0114 0.5009; 0.9924 0.2544 0.7502; 0.4924 0.2456 0.7498; 0.9938 0.0107 0.0017; 0.4947 0.0114 0.0009; 0.9924 0.2544 0.2502; 0.4924 0.2456 0.2498; 0.9947 0.4886 0.4991; 0.4938 0.4893 0.4983; 0.9972 0.7485 0.7504; 0.4972 0.7515 0.7496; 0.9947 0.4886 0.9991; 0.4938 0.4893 0.9983; 0.9972 0.7485 0.2504; 0.4972 0.7515 0.2496", "Ti": "0.2326 0.0054 0.7509; 0.7413 0.0027 0.7519; 0.2326 0.0054 0.2509; 0.7413 0.0027 0.2519; 0.2403 0.2495 0.5006; 0.7403 0.2505 0.4994; 0.2413 0.4973 0.7481; 0.7326 0.4946 0.7491; 0.2403 0.2495 0.0006; 0.7403 0.2505 0.9994; 0.2413 0.4973 0.2481; 0.7326 0.4946 0.2491", "Zr": "0.2506 0.7500 0.5004; 0.7506 0.7500 0.4996; 0.2506 0.7500 0.0004; 0.7506 0.7500 0.9996", "O": "0.0058 0.0280 0.7368; 0.5088 0.9878 0.7628; 0.2597 0.1277 0.8755; 0.7509 0.1275 0.8761; 0.0058 0.0280 0.2368; 0.5088 0.9878 0.2628; 0.0063 0.2382 0.5099; 0.2788 0.1261 0.6232; 0.2597 0.1277 0.3755; 0.5063 0.2618 0.4901; 0.7299 0.1259 0.6240; 0.7509 0.1275 0.3761; 0.0088 0.5122 0.7372; 0.2299 0.3741 0.8760; 0.2509 0.3725 0.6239; 0.5058 0.4720 0.7632; 0.7788 0.3739 0.8768; 0.7597 0.3723 0.6245; 0.2664 0.6214 0.8677; 0.7434 0.6215 0.8665; 0.0063 0.2382 0.0099; 0.2788 0.1261 0.1232; 0.5063 0.2618 0.9901; 0.7299 0.1259 0.1240; 0.0088 0.5122 0.2372; 0.2299 0.3741 0.3760; 0.2509 0.3725 0.1239; 0.5058 0.4720 0.2632; 0.7788 0.3739 0.3768; 0.7597 0.3723 0.1245; 0.0016 0.7161 0.5190; 0.2974 0.6172 0.6280; 0.2664 0.6214 0.3677; 0.5016 0.7839 0.4810; 0.7082 0.6167 0.6267; 0.7434 0.6215 0.3665; 0.2082 0.8833 0.8733; 0.2434 0.8785 0.6335; 0.7974 0.8828 0.8720; 0.7664 0.8786 0.6323; 0.0016 0.7161 0.0190; 0.2974 0.6172 0.1280; 0.5016 0.7839 0.9810; 0.7082 0.6167 0.1267; 0.2082 0.8833 0.3733; 0.2434 0.8785 0.1335; 0.7974 0.8828 0.3720; 0.7664 0.8786 0.1323"}}, "notes_on_the_results": {"doubts": ["In r²SCAN+rVV10, PBEsol and the LDA the cell is polar, so its permittivity may be a frozen ferroelectric's, and far from that at room temperature."]}, "run_times": ["a search with the learned potential PET-MAD, 3 runs (20 to 80 atoms): 70 to 513 s each on 16 vCPUs (AMD EPYC, Intel Xeon).", "PBEsol relaxation in VASP, 11 runs (80 atoms): 866 to 1,790 s each on 32 vCPUs (AMD EPYC, Intel Xeon).", "PBEsol forces on displaced atoms in VASP, 16 runs (80 atoms): 2,610 to 4,540 s each on 32 vCPUs (AMD EPYC, Intel Xeon).", "r²SCAN+rVV10 relaxation in VASP, 2 runs (80 atoms): 2,372 to 2,805 s each on 32 vCPUs (AMD EPYC).", "PBEsol permittivity and Born charges by perturbation theory in VASP, 2 runs (80 atoms): 11,563 to 20,277 s each on 32 vCPUs (AMD EPYC).", "r²SCAN+rVV10 forces on displaced atoms in VASP, 17 runs (80 atoms): 1,577 to 3,364 s each on 32 vCPUs (AMD EPYC, Intel Xeon).", "r²SCAN+rVV10 relaxation under constant forces in VASP, 2 runs (80 atoms): 4,158 to 6,848 s each on 32 vCPUs (AMD EPYC).", "r²SCAN+rVV10 levels on a fine mesh in VASP (80 atoms): 2,464 s on 32 vCPUs (Intel Xeon).", "PBEsol relaxation under constant forces in VASP, 2 runs (80 atoms): 946 to 1,575 s each on 32 vCPUs (AMD EPYC, Intel Xeon).", "PBEsol levels on a fine mesh in VASP, 2 runs (80 atoms): 1,483 to 1,500 s each on 32 vCPUs (AMD EPYC, Intel Xeon).", "LDA relaxation in VASP, 2 runs (80 atoms): 822 to 1,383 s each on 32 vCPUs (AMD EPYC).", "LDA forces on displaced atoms in VASP, 5 runs (80 atoms): 1,272 to 2,655 s each on 32 vCPUs (AMD EPYC, Intel Xeon).", "LDA permittivity and Born charges by perturbation theory in VASP (80 atoms): 11,338 s on 32 vCPUs (AMD EPYC).", "LDA relaxation under constant forces in VASP, 3 runs (80 atoms): 1,244 to 1,389 s each on 32 vCPUs (AMD EPYC, Intel Xeon).", "LDA levels on a fine mesh in VASP (80 atoms): 1,375 s on 32 vCPUs (AMD EPYC).", "HSE06 single point in VASP, 3 runs (20 to 80 atoms): 371 to 3,105 s each on 32 vCPUs (AMD EPYC).", "dielectric-dependent hybrid single point in VASP (80 atoms): 1,564 s on 32 vCPUs (AMD EPYC).", "PBEsol relaxation in VASP, 4 runs (20 atoms): 110 to 316 s each on 16 vCPUs (AMD EPYC).", "PBEsol forces on displaced atoms in VASP, 4 runs (20 atoms): 511 to 1,289 s each on 16 vCPUs (AMD EPYC, Intel Xeon).", "r²SCAN+rVV10 relaxation in VASP, 3 runs (20 atoms): 293 to 1,237 s each on 16 vCPUs (AMD EPYC).", "PBEsol permittivity and Born charges by perturbation theory in VASP, 2 runs (20 atoms): 721 to 1,308 s each on 16 vCPUs (AMD EPYC).", "r²SCAN+rVV10 forces on displaced atoms in VASP, 5 runs (20 atoms): 593 to 840 s each on 16 vCPUs (AMD EPYC, Intel Xeon).", "LDA relaxation in VASP, 2 runs (20 atoms): 265 to 856 s each on 16 vCPUs (AMD EPYC).", "LDA forces on displaced atoms in VASP, 4 runs (20 atoms): 135 to 689 s each on 16 vCPUs (AMD EPYC).", "PBEsol levels on a fine mesh in VASP, 2 runs (20 atoms): 176 to 223 s each on 16 vCPUs (AMD EPYC)."]}